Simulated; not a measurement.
{"material": "I4/mcm Mo₅Si₃(101) on P4₂/mnm MoO₂(100)", "family": "joints between two conductors", "design": {"substrate": "MoO2 P4_2/mnm", "film": "Mo5Si3", "fit": 1}, "method": "One abrupt interface between two stoichiometric slabs in vacuum, at 0 K, with the film strained to the substrate. Each crystal was relaxed beforehand in r²SCAN+rVV10 in VASP. The learned potential PET-MAD ranked its faces and endings, and with D3 chose the arrangement, and but for a ferromagnet set the film's thinning and inner displacements and each slab's far face, which DFT holds as they are. r²SCAN+rVV10 in our DFT code (PAW, 480 eV, dipole correction) relaxed up to 6 Å on each side of the interface, and the same atoms of each slab alone, for up to three pairs of endings. The values are those of the pair with the highest work of separation less what its two cuts cost in the potential.", "check_against_measurements": {"summary": "The works were compared with published values for 30 pairs. The 6 pairs of solid elements, whose values rest on estimated surface energies, were 0.27 J/m² off (root mean square), but the 24 of a metal on a carbide, nitride or boride, mostly measured as liquid drops and then raised by 28% (the median by which the solid metals' calculated surface energies exceed their liquids' measured surface tensions), were 1.3 J/m² too high on average, and their differences hardly beat predicting none (1.15 against 1.26 J/m²). The work functions of 41 faces, nearly all of elements, were 0.31 eV off, and 0.11 eV too low on average. Works between other compounds, and the distance, are unchecked. About a fifth of the library was added after this comparison: most of its magnets, ordered alloys and semimetals, every crystal of over 24 atoms, and those with Pr, Nd or a noble gas.", "properties": {"work of separation": {"bar": "missed, with an error in a change of 1.18 J/m², against a bar of 0.45 and 1.44 for predicting no change", "least_change_taken_as_resolved": "1.45 J/m²"}, "contact potential": {"bar": "missed, with an error in a change of 0.41 eV, against a bar of 0.30 and 0.82 for predicting no change", "least_change_taken_as_resolved": "0.45 eV"}}}, "warnings": ["Nothing tests whether the two crystals would react, or whether this interface could be grown. Other faces, endings or oxygen contents can give very different values."], "caution": "Some of these results are doubtful; see the notes after them.", "substrate": {"formula": "MoO2", "space_group": "P4_2/mnm", "lattice_lengths_A": [4.912, 4.912, 2.706], "face": "(100)", "cells_in_the_ending": 1, "outer_planes_before_relaxing": "O, Mo at 1.1 Å, O at 2.1 Å, O at 2.5 Å", "bare_work_function_eV": 6.24}, "film": {"formula": "Mo5Si3", "space_group": "I4/mcm", "lattice_lengths_A": [9.634, 9.634, 4.892], "face": "(101)", "cells_in_the_ending": 1, "outer_planes_before_relaxing": "Mo, Mo at 0.7 Å, MoSi at 1.2 Å, Mo₂Si at 1.5 Å", "bare_work_function_eV": 4.27}, "fit": "1 cell of Mo₅Si₃(101) on 4 of MoO₂(100), with [1-1-1] along [01-2], in 53.2 Å² and 108 atoms; the film is strained by +2.0% and +0.2% in the plane and −0.6% along its normal", "values": {"work_of_separation_J_per_m2": 2.79, "shortest_distance_across_A": 1.86, "contact_potential_eV": -1.97}, "standard_errors": {"work_of_separation_J_per_m2": 0.13, "contact_potential_eV": 0.1, "shortest_distance_across_A": 0.06}, "definitions": {"work_of_separation_J_per_m2": "The energy to part the interface into two relaxed slabs, with the film still strained.", "shortest_distance_across_A": "The shortest distance between an atom of the substrate and one of the film.", "contact_potential_eV": "The film's work function less the substrate's, on the bare faces that join.", "standard_errors": "Rough allowances for tied endings, a field in a slab or charge in r²SCAN's bands. They aren't statistical, and leave out the method's own error."}, "search": ["the learned potential PET-MAD, with D3's dispersion, relaxed 48 placings of 3 pairs of endings, and has a work of separation of 2.42 J/m² for this one", "MoO₂ ends, before relaxing and in one cell of its face, in O, Mo at 1.1 Å, O at 2.1 Å, O at 2.5 Å", "Mo₅Si₃ ends, before relaxing and in one cell of its face, in Mo, Mo at 0.7 Å, MoSi at 1.2 Å, Mo₂Si at 1.5 Å"], "other_endings": ["in the same DFT with Mo₅Si₃ ending in Mo, MoSi at 0.5 Å, Mo₂Si at 0.8 Å, Si at 1.1 Å, which ranks 0.14 J/m² behind: contact potential −1.76 eV and work of separation 2.52 J/m²", "in the same DFT with Mo₅Si₃ ending in MoSi, Mo₂Si at 0.4 Å, Si at 0.7 Å, Mo at 1.1 Å, which ranks 0.61 J/m² behind: contact potential −1.76 eV and work of separation 2.18 J/m²", "another pair of endings ties with the first, in this ranking or in the potential's alone, so its values could have come first"], "bonding": "shortest distance across 1.86 Å (Si–O, the film's atom first); contacts within 1.17 times their covalent radii and 0.7 Å of both atoms' shortest: Si–O 1.9 per nm² at 1.86 Å, Mo–O 13.2 per nm² at 1.98–2.48 Å, Mo–Mo 3.8 per nm² at 2.56 Å, Si–Mo 1.9 per nm² at 2.76 Å", "structure": {"cell_A": [[5.411, 4.912, 0.0], [-5.411, 4.912, 0.0], [0.0, 0.0, 38.4]], "symbols": "O Mo O O Mo O O Mo O O Mo O O Mo O O Mo O O Mo O O Mo O O Mo O O Mo O O Mo O O Mo O O Mo O O Mo O O Mo O O Mo O O Mo O O Mo O O Mo O O Mo O Si Mo Mo Si Mo Si Mo Mo Si Mo Mo Si Mo Si Mo Mo Si Mo Mo Si Mo Si Mo Mo Si Mo Mo Si Mo Si Mo Mo Si Mo Mo Si Mo Si Mo Mo Si Mo Mo Si Mo Si Mo Mo", "substrate_atoms": 60, "positions_from_the_learned_potential_A": [[-1.36, 5.08, 6.89], [-2.71, 4.93, 8.23], [4.06, 3.78, 9.1], [-2.71, 6.31, 9.47], [-1.35, 7.35, 10.64], [2.7, 3.53, 11.65], [-1.35, 5.98, 11.97], [-2.71, 4.91, 13.06], [4.07, 3.78, 14.06], [-2.71, 6.3, 14.52], [-1.24, 7.35, 15.53], [2.71, 3.52, 16.41], [-1.28, 6.01, 17.05], [-2.86, 4.95, 17.97], [-1.43, 8.33, 18.76], [-4.06, 5.08, 6.89], [-0.0, 0.02, 8.23], [1.35, 3.78, 9.1], [0.0, 1.4, 9.47], [1.35, 2.44, 10.64], [-0.0, 3.53, 11.65], [-4.06, 5.98, 11.97], [0.0, 0.0, 13.06], [1.34, 3.81, 14.06], [-0.02, 1.32, 14.45], [1.22, 2.48, 15.5], [0.02, 3.68, 16.52], [-4.13, 6.05, 16.96], [0.1, 9.71, 18.07], [1.36, 3.32, 18.73], [1.35, 5.08, 6.89], [-0.0, 4.93, 8.23], [-4.06, 3.78, 9.1], [0.0, 6.31, 9.47], [1.35, 7.35, 10.64], [-0.0, 8.44, 11.65], [1.35, 5.98, 11.97], [0.0, 4.91, 13.06], [-4.07, 3.8, 14.05], [0.0, 6.23, 14.44], [1.23, 7.38, 15.5], [-0.04, 8.59, 16.45], [1.35, 6.07, 16.99], [0.18, 4.91, 18.03], [1.43, 8.34, 18.61], [4.05, 5.08, 6.89], [2.7, 4.93, 8.23], [-1.35, 3.78, 9.1], [2.71, 6.31, 9.47], [-1.35, 2.44, 10.64], [-2.71, 3.53, 11.65], [4.06, 5.98, 11.97], [2.71, 4.91, 13.06], [-1.33, 3.8, 14.06], [2.73, 6.32, 14.53], [-1.24, 2.51, 15.49], [-2.69, 3.54, 16.36], [4.05, 6.07, 17.15], [2.6, 4.79, 18.02], [-1.37, 3.75, 18.68], [0.54, 2.86, 31.51], [-4.31, 5.27, 31.2], [-1.3, 4.55, 31.28], [4.06, 4.56, 31.39], [1.53, 5.18, 30.99], [1.99, 7.76, 30.98], [-2.59, 7.35, 30.46], [-1.28, 1.87, 29.97], [-0.46, 6.25, 29.57], [0.06, 8.76, 29.26], [-2.4, 4.53, 29.19], [3.02, 4.59, 29.14], [0.49, 3.83, 28.99], [0.95, 1.34, 28.8], [1.75, 6.78, 28.43], [-2.35, 7.28, 27.77], [-1.55, 2.91, 27.35], [4.36, 5.34, 27.11], [-3.54, 4.58, 26.99], [1.88, 4.59, 26.99], [-0.63, 5.34, 26.91], [-0.12, 7.84, 26.65], [0.66, 2.38, 26.26], [1.97, 6.78, 25.6], [-2.66, 6.24, 25.2], [3.24, 3.82, 24.95], [-4.66, 4.58, 24.84], [0.76, 4.58, 24.84], [-1.73, 3.83, 24.73], [-1.25, 1.32, 24.48], [-0.45, 6.78, 24.1], [0.85, 2.4, 23.43], [1.65, 7.83, 23.06], [2.17, 5.32, 22.8], [-0.36, 9.47, 22.68], [-0.38, 4.58, 22.68], [-2.84, 5.35, 22.61], [3.06, 2.92, 22.35], [-1.56, 2.4, 21.93], [-0.27, 6.69, 21.31], [0.57, 1.3, 20.93], [1.05, 3.85, 20.67], [3.94, 4.5, 20.46], [-1.46, 4.52, 20.37], [-3.95, 3.86, 20.57], [1.99, 6.22, 20.27], [-2.55, 6.76, 19.85], [-1.24, 1.8, 19.14]], "relaxed_positions_A": [[-1.36, 5.08, 6.89], [-2.71, 4.93, 8.23], [4.06, 3.78, 9.1], [-2.71, 6.31, 9.47], [-1.35, 7.35, 10.64], [2.7, 3.53, 11.65], [-1.35, 5.98, 11.97], [-2.71, 4.91, 13.06], [4.07, 3.78, 14.04], [-2.71, 6.3, 14.5], [-1.23, 7.36, 15.52], [2.7, 3.53, 16.39], [-1.29, 6.02, 16.97], [-2.83, 5.04, 17.99], [-1.45, 8.32, 18.72], [-4.06, 5.08, 6.89], [-0.0, 0.02, 8.23], [1.35, 3.78, 9.1], [0.0, 1.4, 9.47], [1.35, 2.44, 10.64], [-0.0, 3.53, 11.65], [-4.06, 5.98, 11.97], [0.0, 0.0, 13.06], [1.33, 3.8, 14.04], [-0.02, 1.32, 14.45], [1.22, 2.48, 15.49], [0.03, 3.73, 16.48], [-4.13, 6.06, 16.96], [0.11, 9.72, 18.05], [1.33, 3.34, 18.72], [1.35, 5.08, 6.89], [-0.0, 4.93, 8.23], [-4.06, 3.78, 9.1], [0.0, 6.31, 9.47], [1.35, 7.35, 10.64], [-0.0, 8.44, 11.65], [1.35, 5.98, 11.97], [0.0, 4.91, 13.06], [-4.08, 3.79, 14.03], [0.0, 6.23, 14.44], [1.24, 7.39, 15.5], [-0.03, 8.62, 16.42], [1.37, 6.11, 16.96], [0.19, 4.93, 18.01], [1.49, 8.4, 18.62], [4.05, 5.08, 6.89], [2.7, 4.93, 8.23], [-1.35, 3.78, 9.1], [2.71, 6.31, 9.47], [-1.35, 2.44, 10.64], [-2.71, 3.53, 11.65], [4.06, 5.98, 11.97], [2.71, 4.91, 13.06], [-1.33, 3.79, 14.05], [2.72, 6.31, 14.51], [-1.24, 2.51, 15.49], [-2.69, 3.54, 16.33], [4.06, 6.06, 17.13], [2.59, 4.8, 17.99], [-1.37, 3.79, 18.64], [0.56, 2.84, 31.52], [-4.3, 5.25, 31.21], [-1.29, 4.52, 31.29], [4.07, 4.54, 31.4], [1.54, 5.16, 31.0], [2.0, 7.74, 30.98], [-2.58, 7.32, 30.47], [-1.26, 1.85, 29.98], [-0.45, 6.23, 29.58], [0.07, 8.74, 29.27], [-2.39, 4.51, 29.19], [3.03, 4.57, 29.15], [0.5, 3.81, 29.0], [0.96, 1.32, 28.81], [1.76, 6.75, 28.44], [-2.34, 7.26, 27.78], [-1.54, 2.89, 27.35], [4.37, 5.32, 27.12], [-3.53, 4.56, 27.0], [1.89, 4.56, 26.99], [-0.62, 5.32, 26.92], [-0.11, 7.82, 26.66], [0.67, 2.36, 26.27], [1.98, 6.76, 25.6], [-2.65, 6.21, 25.2], [3.26, 3.8, 24.96], [-4.64, 4.56, 24.85], [0.77, 4.56, 24.85], [-1.71, 3.76, 24.74], [-1.21, 1.28, 24.48], [-0.45, 6.76, 24.15], [0.88, 2.36, 23.39], [1.66, 7.82, 23.07], [2.16, 5.34, 22.83], [-0.32, 9.45, 22.65], [-0.36, 4.56, 22.68], [-2.79, 5.36, 22.61], [3.09, 2.95, 22.33], [-1.53, 2.39, 21.97], [-0.23, 6.68, 21.31], [0.6, 1.25, 20.84], [1.05, 3.83, 20.66], [3.95, 4.52, 20.42], [-1.41, 4.51, 20.35], [-3.89, 3.81, 20.58], [2.03, 6.21, 20.28], [-2.47, 6.75, 19.86], [-1.2, 1.83, 19.09]], "largest_force_eV_per_A": 0.061}, "notes_on_the_results": {"known_limit": "A slab of a rutile whose metal atoms tend to pair can relax into the paired form, as MoO₂'s did throughout in one case, and the output doesn't test for that. Where a line on other endings gives only their values, their warnings weren't printed. Such an ending may have a field, charge in its bands, next to no gap or rearranged atoms, as about half of those in a test of junctions did."}, "run_times": ["structure search with the learned potential PET-MAD and D3 (108 atoms): 315 s on 16 vCPUs (AMD EPYC).", "r²SCAN+rVV10 relaxation of a slab in our DFT code, 7 runs (48 to 108 atoms): 49 to 163 s each on 16 vCPUs (AMD EPYC, Intel Xeon).", "r²SCAN+rVV10 single point of a slab in our DFT code, 7 runs (48 to 108 atoms): 43 to 709 s each on 16 vCPUs (AMD EPYC)."]}